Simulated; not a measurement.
{"formula": "KCaBeCl5", "space_group": "C2/c", "property": "spin–orbit splittings at the band edges", "method": {"name": "r²SCAN with spin–orbit coupling", "program": "dft", "known_error": "In our tests on 11 semiconductors with no atom heavier than tellurium, r²SCAN's split-off energies were typically 5% under the measured ones (in Carrier and Wei, arXiv:cond-mat/0403409), while its gaps are usually too narrow, and its spin splittings have had only one test against measurement (Sakano et al., arXiv:1205.3005)."}, "notes": ["The bands, and so the gap, were made self-consistent with spin–orbit coupling, with no atom moved.", "The crystal has an inversion, which with time reversal keeps every level twofold, so no band's spins are split.", "Coordinates of k are in the reciprocal axes of the conventional cell.", "The remaining notes are on the crystal's structure and ground state.", "The gap of a halide in r²SCAN+rVV10 is typically 25 to 35% too narrow, by our tests."], "values": {"r²SCAN_gap_without_the_coupling_eV": 6.38, "r²SCAN_gap_with_the_coupling_eV": 6.37, "valence_top_at": "near k = (0, 0.25, 0)", "conduction_bottom_at": "Γ", "valence_spin_splitting_meV": 0, "valence_spin_splitting_coefficient_α_eV_Å": 0, "conduction_spin_splitting_meV": 0, "conduction_spin_splitting_coefficient_α_eV_Å": 0}, "structure": {"cell": {"a": 8.607, "b": 11.45, "c": 9.353, "beta": 114.03}, "sites": [["K", "4e", 0, 0.3559, 0.25], ["Ca", "4a", 0, 0, 0], ["Be", "4e", 0, 0.6871, 0.25], ["Cl", "4e", 0, 0.0977, 0.25], ["Cl", "8f", 0.1189, 0.2132, 0.6446], ["Cl", "8f", 0.1686, 0.4169, 0.9225]], "relaxed_in": "r²SCAN+rVV10", "starting_structure": "a calculated one from the Alexandria database"}, "ground_state": {"method": "r²SCAN+rVV10", "program": "dft", "energy_above_hull_meV_per_atom": 34, "magnetic_order": "none"}, "notes_on_the_results": {"notes": ["Without the coupling, neither edge is a threefold level that lies clear of the other bands, so no split-off energy is given."]}, "run_times": {"this_property": ["r²SCAN single point (16 atoms, 24 k-points): 16 s on 4 vCPUs (Intel Xeon).", "r²SCAN single point (16 atoms, 100 k-points): 10 s on 16 vCPUs (Intel Xeon).", "r²SCAN single point with band energies (16 atoms, 24 k-points, bands at 73 k-points): 12 s on 16 vCPUs (Intel Xeon).", "r²SCAN single point with band energies (16 atoms, 24 k-points, bands at 14 k-points): 17 s on 4 vCPUs (Intel Xeon).", "r²SCAN+SOC single point with band energies (16 atoms, 24 k-points, with a search for the band edges over many further k-points): 39 s on 16 vCPUs (Intel Xeon).", "Together these used 18 vCPU-minutes."]}}